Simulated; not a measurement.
{"formula": "GaCrO3", "space_group": "C2/c", "property": "band gap and magnetic moments under pressure", "method": {"name": "r²SCAN+U (U = 1 eV on Cr), from cells of slightly less and more volume with the shape and atoms relaxed, at 0 K", "program": "dft", "known_error": "In our tests of r²SCAN on nine mostly stiff crystals without moments, the gap's dE/d ln V was on average 1.0 eV from the measured one and its dE/dP 7 meV per GPa, though a soft crystal's error per GPa can be many times that, and those tests say nothing of a magnet's slopes."}, "notes": ["The remaining notes are on the crystal's structure and ground state.", "In our tests on oxides, the gap in r²SCAN with a U missed measured ones by 0.5 eV on average, and was about as often too wide as too narrow.", "r²SCAN+U can choose the wrong magnetic order, or give one to a crystal that really has none."], "values": {"gap_slope_with_pressure_meV_per_GPa": 17.0, "gap_slope_with_log_volume_eV": -3.26, "least_direct_gap_slope_with_log_volume_eV": -3.73, "log_moment_slope_with_log_volume": 0.18, "hydrostatic_bulk_modulus_GPa": 192}, "structure": {"cell": {"a": 9.476, "b": 8.717, "c": 5.172, "beta": 99.17}, "sites": [["Ga", "8f", 0.1884, 0.0956, 0.3023], ["Cr", "4e", 0, 0.4114, 0.25], ["Cr", "4e", 0, 0.765, 0.25], ["O", "8f", 0.1108, 0.4103, 0.6178], ["O", "8f", 0.1105, 0.2561, 0.1052], ["O", "8f", 0.1315, 0.0841, 0.6268]], "relaxed_in": "r²SCAN+U (U = 1 eV on Cr)", "starting_structure": "a calculated one from the Alexandria database"}, "ground_state": {"method": "r²SCAN+U", "program": "dft", "energy_above_hull_meV_per_atom": 1, "band_gap_eV": 3.11, "magnetic_order": "antiferromagnetic"}, "notes_on_the_results": {"notes": ["With 2% less and more volume (steps of 0.02 in ln V), and the shape and atoms relaxed, in the same magnetic order, the pressure changes by +3.99 and −3.68 GPa, which is a bulk modulus of 192 GPa. Each 1% of volume changes a by 0.39%, b by 0.32% and c by 0.30%, and the angles too.", "The r²SCAN+U gap changes by +65 meV when squeezed and by −66 meV when stretched, so dE/d ln V is −3.26 eV and dE/dP is 17.0 meV per GPa.", "The least direct gap changes by +74 meV when squeezed and by −75 meV when stretched, so its dE/d ln V is −3.73 eV and its dE/dP is 19.5 meV per GPa.", "The integral of the spin density's size, which is 0.62 μB per atom, changes by −0.35% when squeezed and by +0.36% when stretched, so d ln m/d ln V is 0.18."]}, "run_times": {"this_property": ["r²SCAN+U relaxation in a fixed cell, 7 runs (20 atoms, 196 k-points, spin-polarised): from 43 s (2 steps) to 1.8 min (5 steps) on 16 vCPUs (AMD EPYC), summing to 8.5 min.", "r²SCAN+U single point with band energies, 3 runs (20 atoms, 196 k-points, bands at 61 k-points, spin-polarised): 37 to 41 s each on 16 vCPUs (AMD EPYC), summing to 2.0 min.", "Together these used 2.8 vCPU-hours."]}}